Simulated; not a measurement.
{"material": "amorphous Ge₄₂As₂₄Se₃₄", "nominal_atomic_percent": {"As": 24.0, "Ge": 42.0, "Se": 34.0}, "how_its_cells_were_made": "A learned potential (a NEP) cooled 6 melts of about 100 atoms (starting temperature 1200 K) at 0.7 K/ps, under 0.3 GPa, and another, PET-MAD, annealed them. VASP, in r²SCAN+rVV10 without spin, then relaxed each glass's atoms and volume at 0 K. The melts were cooled under a load, which was chosen to bring six trial glasses near their measured densities. So fast a quench leaves more disorder than a real glass has, and the composition may really crystallise or unmix.", "cell": "Number 6 of 6. One cell's values scatter about the glass's.", "atoms_in_the_cell": {"As": 24, "Ge": 42, "Se": 34}, "structure": {"method": "A learned potential's quench, last relaxed in r²SCAN+rVV10 by our DFT code.", "cubic_cell_side_angstrom": 13.621, "positions_angstrom": {"As": [[2.77, 7.96, 0.33], [12.98, 7.8, 12.84], [9.89, 3.19, 8.14], [7.08, 6.47, 10.46], [4.87, 7.98, 3.17], [1.46, 8.71, 12.02], [7.72, 11.78, 6.97], [0.33, 2.61, 2.75], [11.15, 4.81, 4.64], [8.51, 9.46, 3.73], [3.53, 4.95, 11.19], [7.82, 4.09, 7.17], [4.14, 4.58, 8.8], [11.95, 10.81, 11.34], [1.86, 13.13, 10.22], [9.07, 5.77, 11.7], [11.54, 5.07, 0.59], [13.54, 5.39, 12.78], [6.4, 8.81, 1.42], [8.19, 13.52, 12.65], [12.12, 8.42, 10.6], [4.97, 8.54, 12.99], [9.48, 13.3, 10.43], [6.8, 11.48, 12.81]], "Ge": [[0.35, 2.3, 5.23], [4.42, 6.87, 7.75], [4.68, 5.04, 2.57], [12.87, 4.74, 10.47], [10.47, 5.02, 9.76], [4.75, 1.16, 11.49], [8.73, 6.39, 6.72], [10.28, 7.27, 1.63], [11.22, 12.8, 3.51], [6.53, 4.43, 9.24], [0.33, 0.18, 6.72], [13.34, 12.05, 9.7], [0.07, 13.55, 13.21], [7.22, 0.51, 6.99], [11.42, 0.36, 12.0], [2.36, 9.4, 5.83], [2.49, 12.62, 7.72], [5.31, 12.59, 0.99], [12.52, 8.49, 2.88], [7.71, 1.45, 4.73], [12.75, 4.77, 2.7], [4.03, 1.63, 5.28], [5.41, 6.22, 12.25], [10.11, 11.02, 9.74], [3.4, 9.95, 3.55], [9.77, 2.75, 4.12], [12.43, 0.88, 1.7], [9.85, 8.13, 11.55], [12.7, 10.4, 6.48], [3.2, 11.24, 11.42], [9.3, 11.56, 4.96], [2.23, 6.93, 10.52], [2.21, 10.06, 1.46], [5.84, 11.2, 5.58], [9.57, 7.25, 4.44], [7.79, 6.66, 1.5], [2.66, 2.16, 1.38], [1.98, 2.12, 10.48], [8.44, 1.42, 8.99], [6.45, 8.93, 4.82], [10.97, 2.65, 0.68], [4.72, 12.05, 3.54]], "Se": [[10.59, 10.05, 7.58], [2.94, 12.11, 0.24], [4.23, 10.57, 7.2], [4.91, 1.04, 7.44], [3.74, 8.41, 9.43], [11.05, 1.01, 5.15], [6.97, 2.49, 10.65], [5.51, 12.39, 10.95], [12.0, 13.44, 8.25], [10.14, 12.8, 0.17], [1.14, 2.14, 12.92], [0.62, 6.14, 8.98], [12.99, 8.36, 5.37], [8.95, 2.85, 1.87], [13.52, 10.42, 1.59], [8.11, 13.13, 3.36], [0.83, 10.48, 8.16], [10.33, 2.51, 12.03], [9.88, 9.15, 0.08], [8.34, 9.53, 10.29], [10.59, 6.77, 8.18], [5.33, 1.3, 0.25], [3.02, 6.97, 5.89], [12.8, 4.18, 6.22], [13.25, 2.51, 9.76], [2.53, 3.37, 5.72], [2.87, 13.42, 4.28], [5.68, 2.27, 3.71], [2.9, 4.59, 0.99], [13.43, 12.1, 4.95], [6.35, 4.92, 0.49], [7.61, 5.85, 3.76], [0.57, 6.66, 2.78], [6.66, 7.87, 7.11]]}}, "density": {"method": "The volume that VASP's r²SCAN+rVV10 gave after the learned potential's quench.", "known_error": "It was about 4% under the measured density in 32 chalcogenide glasses and films.", "g_per_cm3": 4.95}, "thermal_conductivity": {"method": "Calculated by the harmonic theory of Allen and Feldman, in r²SCAN+rVV10 without spin, by our plane-wave PAW DFT code. That relaxed the cell's atoms again at its volume, to 0.003 eV/Å, and found its force constants by perturbation theory, at 300 eV and Γ. They were interpolated to 4×4×4 wavevectors. The long-ranged forces of the Born charges are left out in this cell, where the filled and empty levels at that k-point, which may be a defect's, lie within 0.5 eV, and the levels there are smeared by 0.05 eV. A mode's diffusivity sums its couplings to the others by the heat flux, and we gave that sum's delta function a Gaussian's standard deviation of 0.45 meV, which is four spacings of the lower half of the modes. The modes have Bose–Einstein statistics, and the structure is frozen at every temperature. Anharmonicity, the long free paths of sound waves, any electrons' heat and a film's interfaces are left out.", "known_error": "It usually reads low, and it failed its check on changes. For about 35 chalcogenide glasses and films at room temperature, it gave a median of about 0.75 of the measured value, and 0.6 to 1.15 for eight in ten. Most bulk selenides read about 0.7, as did Ge₂Sb₂Te₅, the best-measured film, while one laboratory's films and two Te-rich glasses mostly read high. It followed the changes among bulk Ge–Ga–Se glasses, but among like tellurides it did worse than assuming none. Other temperatures are unchecked, and many such glasses soften or crystallise below 600 K.", "at_300_k_w_per_m_k": 0.219, "along_x_y_and_z_at_300_k_w_per_m_k": [0.235, 0.215, 0.207], "by_temperature_w_per_m_k": {"100 K": 0.193, "150 K": 0.208, "200 K": 0.214, "250 K": 0.217, "300 K": 0.219, "400 K": 0.221, "500 K": 0.222, "600 K": 0.222}}, "run_times": ["r²SCAN+rVV10 relaxation, perturbation theory and Allen–Feldman sums in our DFT code (100 atoms): 868 s on 16 vCPUs (AMD EPYC)."]}